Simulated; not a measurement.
{"conductor": "TiC (rock salt)", "boundary": "Σ75 (7-51)[11-2] symmetric tilt boundary", "disorientation_deg": 23.1, "series": ["The resistance of grain boundaries in TiC (rock salt): symmetric tilt about [11-2]", "The resistance of the Σ75 (7-51)[11-2] symmetric tilt boundary in cubic conductors"], "method": "Landauer transmission at zero bias between two semi-infinite perfect crystals, from plane-wave PAW DFT in our DFT code, in r²SCAN, PBEsol and LAK (the meta-GGA of Lebeda, Aschebrock and Kümmel), all on one structure. The junction's potential comes from a slab of 272 atoms, with about 25 Å or more of each crystal, k-points that span 57 Å or more, Fermi–Dirac occupations at 300 K and no search for lower electronic states. Each crystal's potential comes from a bulk run of its own. The plane waves fade out smoothly around 390 eV in r²SCAN, 390 eV in PBEsol and 570 eV in LAK. The conductance per area, G, is averaged over the electrons' energies at 300 K, with the atoms at rest, and is summed over 1,641 inequivalent k-points in r²SCAN, which the program refined. With G₁ and G₂ the perfect crystals' ballistic conductances, the specific resistance is 1/G − (1/G₁ + 1/G₂)/2, a formula that takes the arriving electrons' directions to be randomised. 1 fΩ m² is 10⁻¹⁵ Ω m². In r²SCAN, PBEsol and LAK we left out the program's second self-consistent run, at 300 K and on refined k-points.", "structure_found_by": "The clean boundary is flat, ordered and at 0 K. 1,353 trials on interatomic potentials, ranked by the learned potential PET-MAD, proposed its forms, at the crystal's own composition. r²SCAN relaxed the best in a periodic bicrystal, whose boundaries are about 12 Å apart, and this is the lowest that ended soundly, or the simplest that ties with it. It was then set between two perfect crystals at r²SCAN's lattice, which were held at the offset of that bicrystal's grains, and r²SCAN relaxed the 18 Å between them again, in a slab with about 7 Å or more of each.", "tests": "On 15 ordered grain boundaries in 11 conductors, 25 Å of each crystal in the slab changed the resistance by at most 0.5%. Relaxing a region about 10 Å thicker around each of those boundaries changed its resistance by at most 2%. As a second code, SIESTA with TBtrans repeated 200 of our smaller ordered boundaries in PBEsol, on the same structures and by the same formula. Of those, 95 had a guest, and 183 were drawn at random. It gave no result on 2 more. Our DFT code's whole resistance differed from SIESTA's by a median 1.3%, and by at most 20%.", "lab_check": "We found no usable measurement of the resistance of a boundary or fault in such a compound. On elemental metals' clean boundaries this method missed its lab check, as in earlier studies, since real polycrystals resisted up to several times as much.", "results": {"r²SCAN": {"specific_resistance_fOhm_m2": 6.63, "conductance_per_fOhm_m2": 0.1026, "perfect_crystal's_ballistic_conductance_per_fOhm_m2": 0.321, "percent_of_channels_reflected": 68.0, "program's_estimate_of_the_k_sum's_error_in_the_conductance_percent": 0.8}, "PBEsol": {"specific_resistance_fOhm_m2": 6.13, "conductance_per_fOhm_m2": 0.1081, "perfect_crystal's_ballistic_conductance_per_fOhm_m2": 0.32, "percent_of_channels_reflected": 66.2, "program's_estimate_of_the_k_sum's_error_in_the_conductance_percent": 0.8}, "LAK": {"specific_resistance_fOhm_m2": 6.65, "conductance_per_fOhm_m2": 0.1028, "perfect_crystal's_ballistic_conductance_per_fOhm_m2": 0.325, "percent_of_channels_reflected": 68.4, "program's_estimate_of_the_k_sum's_error_in_the_conductance_percent": 0.8}}, "range_across_methods_as_percent_of_their_mean": 8.1, "resistivity_that_one_such_boundary_across_a_line_every_10_nm_would_add_uOhm_cm": {"r²SCAN": 66.3, "PBEsol": 61.3, "LAK": 66.5}, "copper_calculated_likewise": {"boundary": "Σ5 (210)[001] symmetric tilt boundary", "specific_resistance_fOhm_m2": {"r²SCAN": 0.142, "PBEsol": 0.14, "LAK": 0.146}, "this_boundary's_over_that": {"r²SCAN": 47, "PBEsol": 44, "LAK": 46}}, "the_boundary": {"about": "In r²SCAN, for the clean boundary in the periodic bicrystal. A bond joins unlike atoms within 2.7 Å. An atom is disturbed if its neighbours lie, as a root mean square, over a tenth of the shortest bond from their places in either grain.", "lattice_constants_A": [4.328, 4.328, 4.328], "energy_J_m2": 2.368, "excess_volume_A3_per_A2": 0.26, "repeat's_area_A2": 40.5, "the_boundary's_plane_is": "no mirror or glide plane", "disturbed_atoms_per_nm2": 51.8, "net_bonds_missing_per_nm2": 9.9, "shortest_distances_A": {"bicrystal": {"C–C": 1.37, "C–Ti": 1.97, "Ti–Ti": 2.76}, "bulk": {"C–C": 3.06, "C–Ti": 2.16, "Ti–Ti": 3.06}}}, "its_electrons": {"method": "r²SCAN", "percent_reflected_at_0.15_eV_below_the_Fermi_level_at_it_and_0.15_eV_above": [71, 68, 69], "least_and_most_Bader_charge_e": {"between_the_crystals": {"Ti": [1.56, 1.8], "C": [-1.85, -1.06]}, "in_the_lower_crystal": {"Ti": 1.79, "C": -1.79}}}, "structure": {"repeat_in_the_plane_A": [[5.3002, 0.0, 0.0], [-2.6501, 7.6501, 0.0]], "lower_crystal": {"fills_the_heights_below_A": 3.171, "vectors_A": [[-5.3002, 0.0, 0.0], [-2.6501, -7.6501, 0.0], [1.7667, 2.448, 0.4997]], "atoms_A": [["Ti", 2.179, 1.501, 5.294], ["C", 2.179, 5.173, 6.044]]}, "atoms_between_A": [["Ti", 0.412, 7.009, 3.296], ["C", 1.297, 0.582, 3.545], ["Ti", -0.47, 1.807, 3.791], ["C", 3.061, 3.028, 4.039], ["Ti", 1.298, 4.254, 4.285], ["C", -0.469, 5.48, 4.539], ["Ti", -2.239, 6.703, 4.781], ["C", 3.947, 0.277, 5.045], ["Ti", 2.179, 1.499, 5.286], ["C", 0.414, 2.72, 5.54], ["Ti", -1.35, 3.946, 5.78], ["C", 2.183, 5.176, 6.042], ["Ti", 0.412, 6.397, 6.282], ["C", -1.351, 7.621, 6.559], ["Ti", 4.831, 1.186, 6.781], ["C", 3.064, 2.406, 7.047], ["Ti", 1.292, 3.633, 7.266], ["C", -0.467, 4.861, 7.526], ["Ti", 3.065, 6.099, 7.74], ["C", 1.302, 7.33, 8.064], ["Ti", 2.189, 0.885, 8.303], ["C", 0.413, 2.1, 8.563], ["Ti", 3.959, 3.298, 8.747], ["C", 2.191, 4.541, 8.994], ["Ti", 0.402, 5.811, 9.228], ["C", -1.346, 7.052, 9.628], ["Ti", 4.857, 0.614, 9.824], ["C", 3.072, 1.759, 10.16], ["Ti", 1.329, 2.975, 10.27], ["C", -0.479, 4.228, 10.466], ["Ti", 3.046, 5.412, 10.57], ["C", 1.284, 6.727, 11.035], ["Ti", 2.158, 0.395, 11.454], ["C", 0.485, 1.554, 11.78], ["C", 2.194, 3.974, 11.907], ["Ti", 3.997, 2.753, 11.918], ["Ti", 0.482, 5.062, 11.967], ["C", 1.945, 6.672, 12.241], ["Ti", 3.14, 5.249, 13.325], ["C", -0.437, 4.05, 13.413], ["Ti", 1.396, 2.781, 13.473], ["C", 3.158, 1.59, 13.557], ["Ti", 4.929, 0.402, 13.92], ["C", -1.251, 6.767, 14.299], ["Ti", 0.413, 5.497, 14.749], ["C", 2.224, 4.31, 14.852], ["Ti", 4.005, 3.043, 15.06], ["C", 0.481, 1.839, 15.197], ["Ti", 2.254, 0.631, 15.463], ["C", 1.368, 7.096, 15.714], ["Ti", 3.091, 5.862, 16.117], ["C", -0.413, 4.606, 16.325], ["Ti", 1.368, 3.366, 16.567], ["C", 3.124, 2.162, 16.771], ["Ti", 4.893, 0.947, 17.026], ["C", -1.294, 7.384, 17.277], ["Ti", 0.458, 6.162, 17.592], ["C", 2.238, 4.922, 17.801], ["Ti", 4.003, 3.688, 18.063], ["C", 0.47, 2.467, 18.283], ["Ti", 2.236, 1.246, 18.536], ["C", 4.002, 0.031, 18.775], ["Ti", -2.185, 6.461, 19.055], ["C", -0.41, 5.233, 19.29], ["Ti", 1.355, 4.002, 19.551], ["C", 3.12, 2.781, 19.795], ["Ti", -0.413, 1.56, 20.046], ["C", 1.352, 0.335, 20.293], ["Ti", 0.47, 6.766, 20.552], ["C", 2.237, 5.538, 20.792], ["Ti", -1.296, 4.314, 21.043], ["C", 0.469, 3.087, 21.288]], "upper_crystal": {"fills_the_heights_above_A": 21.415, "vectors_A": [[5.3002, 0.0, 0.0], [2.6501, 7.6501, 0.0], [-1.7667, -2.448, 0.4997]], "atoms_A": [["Ti", 0.471, 6.149, 17.542], ["C", 0.471, 2.477, 18.291]]}}, "run_times": ["r²SCAN relaxation between two leads, in our DFT code (128 atoms): 93 s on 32 vCPUs (AMD EPYC).", "r²SCAN transmission in our DFT code, in which at least one calculation stopped for want of memory (272 atoms): 903 s on 32 vCPUs (AMD EPYC 9755).", "r²SCAN transmission in our DFT code (272 atoms): 341 s on one H100.", "PBEsol transmission in our DFT code, in which at least one calculation stopped for want of memory (272 atoms): 830 s on 32 vCPUs (AMD EPYC 9755).", "PBEsol transmission in our DFT code (272 atoms): 312 s on one H100.", "LAK transmission in our DFT code, in which at least one calculation stopped for want of memory: 298 s on 32 vCPUs (Intel Xeon).", "LAK transmission in our DFT code (272 atoms): 549 s on one H100."]}